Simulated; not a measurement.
{"formula": "Ba2CaReO6", "space_group": "Fm-3m", "property": "magnetic ground state among collinear orders", "method": {"name": "r²SCAN", "program": "dft", "known_error": "On oxides and halides that come out as metals without a U in our tests, it told rightly whether a magnet has a net moment or is an antiferromagnet in 25 of 44, and gave moments to 32 of 38 that have no magnetic order. Its competing phases and elements may have used one too. Put on one zero, their energies agreed within 0.13 meV per atom in nine of ten, but about one magnetic run in fifty ended in another state."}, "notes": ["The moments are spins alone, and a site's is that within a sphere whose radius is about 0.4 of its atom's shortest bond. That holds only a third to three quarters of a 4d or 5d ion's spin.", "The values with spin–orbit coupling rest on a further run, with no atom moved and the spins started along c. All the others leave it out.", "The polarisation is averaged over about 0.1 eV.", "Without a U, r²SCAN can turn an insulating oxide or halide with moments into a metal.", "The magnetic orders were compared without spin–orbit coupling, which is strong on Re, and can change which is lowest.", "r²SCAN can give a metal moments that are too large, or that the real one lacks, and can choose the wrong order."], "caution": "Some of these results are doubtful; see the notes after them.", "values": {"magnetic_order": "ferromagnetic", "kind_of_order_is_decided_in_this_method": true, "net_moment_μB_per_formula_unit": 1.0, "magnetisation_T": 0.079, "site_moments_μB": {"Re": 0.45}, "spin_polarisation_at_fermi_level_percent": 99, "whole_band_gap_of_the_insulating_spin_eV": 2.73, "with_spin_orbit": {"sizes_of_spin_moments_μB": {"Re": 0.43}, "net_spin_moment_μB_per_formula_unit": 0.96}, "without_it_on_the_same_k_points": {"sizes_of_spin_moments_μB": {"Re": 0.45}, "net_spin_moment_μB_per_formula_unit": 1.0}, "list_of_orders": [{"order": "spins opposed in 1/4 of the Re–Re pairs at 5.92 Å", "energy_meV_per_magnetic_atom": -1.2}, {"order": "parallel spins", "energy_meV_per_magnetic_atom": 0}, {"order": "spins opposed in half of the Re–Re pairs at 5.92 Å", "energy_meV_per_magnetic_atom": 9.2}, {"order": "spins opposed in 2/3 of the Re–Re pairs at 5.92 Å (0.3 μB on Re)", "energy_meV_per_magnetic_atom": 37}]}, "structure": {"cell": {"a": 8.373}, "sites": [["Ba", "8c", 0.25, 0.25, 0.25], ["Ca", "4a", 0, 0, 0], ["Re", "4b", 0.5, 0.5, 0.5], ["O", "24e", 0.2712, 0, 0]], "relaxed_in": "r²SCAN", "starting_structure": "a measured one from the Crystallography Open Database"}, "ground_state": {"method": "r²SCAN", "program": "dft", "energy_above_hull_meV_per_atom": 0}, "notes_on_the_results": {"notes": ["By their coarse meshes of k-points, the list's energies can be several meV off.", "This is the lowest state found from nine collinear starts. The list's distances and energies, per Re, are from rougher runs with fewer k-points, on the structure relaxed from parallel spins. With the two compared states relaxed and with the full k-points, the best other state of short period lies 11.8 meV per Re higher. An order that turns over less often, as with two layers up and two down, lies closer to parallel spins, at +6.2 meV per Re with the full k-points, but isn't counted as the best other state. The list leaves out the state without moments, which lies at +53.", "The Re ions lie on a symmetry axis and, by a rough count from the net moment, may have their d level partly filled. Uniform strains that split it led to no clearly lower state, but no run started from a Jahn–Teller distortion that alternates from ion to ion. So r²SCAN could have missed a gap that needs such a distortion, or an order of the orbitals or charges.", "It is a half-metal, with its gap in the minority spin."]}}